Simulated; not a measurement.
{"series": "Al(CH3CH(CH2)CH3)3Cl* + Ni(tmeda)Cl* → Ni(CH3CH(CH2)CH3)(tmeda)Cl* + Al(CH3CH(CH2)CH3)2Cl* (CH3CH(CH2)CH3 is isobutyl, C4H9) (tmeda is tetramethylethylenediamine, C6H16N2), on the clean faces of conductors", "what_changes": "the face", "about": "These values are gathered from the members' own records, and the series may have further members that aren't given here. A pair of members is compared in the methods that have both. The methods disagree on it if two put it in opposite orders, each by more than any stated margin, and it's otherwise too close to tell if one is within that margin. Signs are counted likewise. A percentage is null where the mean size is within the margin. Agreement between methods doesn't show that they're right.", "quantities": [{"quantity": "the reaction's energy, in eV", "methods_and_checks": ["Plane-wave PAW DFT. rev-vdW-DF2 made the structures and vibrations, from starts that learned potentials proposed, and r²SCAN+rVV10, optB88-vdW and RPBE are single points on those structures. optB88-vdW is close kin to rev-vdW-DF2, so their agreement shows little, and RPBE has no dispersion, so it binds large fragments too weakly. A star marks what is adsorbed. Each fragment is alone in its cell on a clean face, where a film that grows is crowded and rough. Energies are electronic, with no zero-point energy unless they say so. Against 9 binding energies of H, O and small molecules on Ru, Rh and Ir, derived from measurements, the mean absolute error was 0.33 eV (29% of the mean size) in rev-vdW-DF2, 0.49 (43%) in r²SCAN+rVV10, 0.33 (29%) in optB88-vdW and 0.29 (25%) in RPBE. In rev-vdW-DF2, all of them were too strong. RPBE's error is mostly that of NH₃ and two alkanes, which it binds too weakly or not at all. In rev-vdW-DF2, 7 differences between them of over 0.2 eV (0.61 on average) were 25% off, and 100% had the right sign. So rev-vdW-DF2 missed our pass mark (0.2 eV and 25%, with differences under 50% off and 85% right in sign). Trends between faces are barely tested. No measured case had a halogen, a precursor or a large ligand, or was on Mo or a compound. In all 26 whole reactions that were checked against tabulated enthalpies (of metal halides, carbonyls and RuO₄), all four methods put the way from the gaseous precursor to the film too far uphill, by a mean 1.6 to 1.9 eV a molecule (47% to 57% of the mean size). Their spread doesn't show this error, and how it's shared among the steps is unknown."], "members": [{"member": "NiAl(100)", "rev-vdW-DF2": 2.16, "r²SCAN+rVV10": 2.29, "optB88-vdW": 2.15, "RPBE": 2.2}, {"member": "NiAl(110)", "rev-vdW-DF2": 0.29, "r²SCAN+rVV10": 0.2, "optB88-vdW": 0.32, "RPBE": -0.07}, {"member": "Ni₂Al₃(10-11)", "note": "Ni(CH3CH(CH2)CH3)(tmeda)Cl* has a moment in r²SCAN+rVV10 that differs from rev-vdW-DF2's by over 2 μB, so that energy may include the slab's own magnetism.", "rev-vdW-DF2": 2.76, "r²SCAN+rVV10": 2.56, "optB88-vdW": 2.72, "RPBE": 2.61}]}, {"quantity": "the barrier, as the rise from the reactants to the highest of them, the top and the products, in eV"}]}